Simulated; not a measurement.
{"material": "amorphous SiO₂/largely crystalline HfO₂ with an oxide layer of 75% Sn and 25% Lu", "family": "dipole layers between amorphous silica and largely crystalline hafnia", "design": {"dopant": "Lu", "codopant": "Sn", "share": 75}, "added_cations_1e14_per_cm2": {"Lu": 1.81, "Sn": 5.44}, "method": "Learned potentials made this structure. NEP89 quenched the two films, and PET-MAD relaxed them, and then, with every mass set to 25 u, melted the middle of the stack at 5000 K, held it at 3200 K for 4.5 ps, cooled it to 1400 K in 9 ps and then to 100 K, and relaxed it. r²SCAN at 500 eV (PAW, Γ point, dipole correction) then relaxed it for up to 12 steps, towards 0.12 eV/Å. Atoms tagged 0 stayed where the potentials put them, and those tagged 2 moved as one body. The undoped stacks' and crystalline oxides' values were calculated beforehand in the DFT code, with the same PAW files. A threshold shift is the vacuum step of a blank, which is the same stack with a layer of HfO₂, less this stack's.", "check_against_measurements": "This method missed its check: for six elements, differences between mean shifts were 0.32 V off, where 0.25 was allowed and predicting no change gives 0.44. That supports a large change's direction, and not its size. The other quantities are unchecked. No measured shift was compared for Lu. No measured shift was compared for Sn.", "limits": "There is no silicon channel, gate metal or fixed charge, and the layer was put at the interface by hand. The potentials have no explicit long-range electrostatics. PET-MAD's energies favour large dipoles more than r²SCAN's do, so it probably exaggerates differences between layers. The slab's free faces can set its gap. The melt's height is fixed by an assumed volume for each oxide, which the added thickness mostly repeats.", "note": "This is one small glass. Its step scatters from glass to glass by 0.6 to 1.2 V, depending on the layer, so only the mean of many is a prediction. A state's shares are as the DFT code divides it among the atoms, and another division would give other shares.", "zero_of_the_shifts": "The blank only adds HfO₂ to HfO₂, which should shift nothing, yet its vacuum step lies 0.26 ± 0.05 V from that of the stack with no layer, for an unknown cause. So the zero of these shifts is unsure by about that much, and those from the blank were mostly more negative than the measured ones. This layer's mean shift is negative from the blank and positive from the stack with no layer, so the calculation doesn't show which way it moves a threshold.", "threshold_shift_of_all_cells_V": {"mean": -0.09, "standard_error": 0.071, "cells": 122, "mean_from_the_stack_with_no_layer": 0.162}, "r2SCAN": {"vacuum_step_hafnia_less_silica_eV": -1.449, "slab_gap_eV": 2.706, "highest_filled_state_shares": {"Si": 0.0, "O": 0.95, "Hf": 0.05, "Lu": 0.0, "Sn": 0.0}, "lowest_empty_state_shares": {"Si": 0.01, "O": 0.57, "Hf": 0.06, "Lu": 0.01, "Sn": 0.34}, "threshold_shift_V": -0.953, "largest_force_left_eV_per_angstrom": 0.097, "dopants": {"Lu": {"effective_coordination_number": 5.7, "oxygen_bond_angstrom": 2.248, "share_of_its_oxygens_on_Si": 0.46, "share_of_its_oxygens_on_Hf": 0.54}, "Sn": {"effective_coordination_number": 4.82, "oxygen_bond_angstrom": 2.016, "share_of_its_oxygens_on_Si": 0.42, "share_of_its_oxygens_on_Hf": 0.54}}, "Si_O_Si_bridges": 39, "oxygens_on_one_Si": 18, "O_O_bonds": 0}, "structure_from_the_learned_potentials": {"cell_angstrom": [10.5, 10.5, 29.0], "elements": "Si O O O O O Si Si Si O O Si O O O O Si O Si O O Si Si O O O Si O O Si O O Si Si O Si O Si O O Si Si Si O O O O O Si O O O O O O O O O Si O O O Si O Si O Si O O O Si O Hf Hf Hf O O O O O O O O O O O O Hf Hf Hf O O Hf Hf Hf O Hf Hf O Hf Hf O O O O O Hf O O O Hf Hf O Hf O O O Hf O Hf O O O O O O O O Hf O O O O O O Hf Hf Hf O Hf O O O O O Lu Sn O O Sn Sn O O Sn O O O Lu O O Sn O O O O O Sn", "tags": "11100010111010010101100000010100011110001100100101010010101101101001010122221122211221111112112221212121112211112111221221111222221221212221112211111111111111111111111", "positions_angstrom": [[0.701, 7.578, 11.953], [5.728, 4.762, 13.426], [4.878, 10.326, 10.134], [1.648, 9.165, 5.517], [3.771, 7.743, 5.139], [7.476, 1.032, 5.78], [0.365, 3.735, 13.144], [8.667, 5.42, 8.193], [6.832, 4.896, 18.682], [1.186, 7.346, 13.473], [7.193, 9.112, 15.714], [5.131, 8.196, 5.926], [0.886, 2.741, 14.374], [7.151, 5.95, 8.073], [3.136, 3.356, 7.082], [6.062, 6.36, 10.671], [9.757, 3.975, 6.171], [8.401, 2.607, 15.133], [4.71, 3.02, 7.054], [4.621, 2.244, 11.104], [1.757, 4.304, 9.298], [0.182, 9.459, 6.133], [2.316, 7.725, 5.836], [6.136, 0.165, 7.802], [9.752, 8.157, 5.796], [8.655, 4.036, 7.36], [6.038, 0.501, 6.243], [2.528, 0.706, 11.339], [9.465, 2.635, 5.366], [1.941, 4.95, 10.786], [4.958, 1.707, 6.116], [1.26, 6.576, 5.416], [10.224, 6.617, 5.981], [4.172, 0.691, 11.359], [9.508, 2.962, 12.683], [5.788, 2.658, 10.058], [5.806, 1.031, 15.431], [5.891, 5.716, 7.084], [1.317, 1.88, 8.384], [0.708, 3.971, 6.888], [6.357, 0.033, 9.427], [4.417, 6.588, 10.949], [0.189, 0.71, 8.543], [9.818, 6.382, 7.552], [8.705, 5.375, 9.828], [0.458, 9.828, 7.709], [9.933, 0.17, 5.417], [6.888, 1.477, 9.952], [9.016, 1.282, 6.134], [0.03, 0.168, 12.593], [6.062, 6.858, 5.91], [0.121, 0.335, 10.107], [9.345, 1.273, 7.754], [4.539, 5.926, 7.976], [3.752, 7.56, 9.831], [2.402, 7.455, 7.446], [1.086, 6.316, 10.98], [9.585, 5.311, 5.243], [1.109, 10.433, 11.378], [3.54, 5.223, 10.933], [4.741, 8.423, 7.497], [4.755, 0.179, 12.767], [5.01, 4.633, 14.886], [5.104, 2.772, 8.599], [7.371, 5.304, 10.781], [5.697, 9.625, 5.42], [1.774, 3.389, 7.953], [3.839, 3.577, 15.029], [5.662, 4.224, 6.485], [4.448, 7.26, 12.409], [3.788, 7.325, 8.252], [7.507, 9.527, 10.036], [4.397, 4.493, 23.421], [7.897, 9.746, 23.439], [6.147, 1.829, 22.324], [7.897, 0.714, 22.047], [2.578, 7.124, 20.112], [2.687, 9.607, 19.178], [6.148, 8.451, 23.808], [4.398, 3.24, 21.836], [7.9, 8.495, 21.854], [9.601, 7.936, 11.811], [10.283, 5.092, 13.845], [6.145, 5.641, 23.854], [6.144, 0.395, 23.86], [0.577, 4.899, 19.037], [9.741, 2.025, 20.115], [2.432, 5.906, 18.18], [4.268, 8.317, 19.507], [7.837, 8.164, 19.78], [9.739, 7.489, 20.189], [4.397, 0.713, 22.039], [1.031, 8.558, 19.667], [9.635, 6.133, 18.169], [4.396, 9.748, 23.436], [0.896, 0.714, 22.04], [0.897, 4.495, 23.426], [7.918, 1.488, 19.401], [4.399, 8.493, 21.852], [6.041, 9.991, 14.093], [7.895, 4.493, 23.424], [7.855, 5.63, 12.301], [2.647, 0.397, 23.857], [8.471, 7.873, 17.883], [6.028, 7.468, 20.198], [2.985, 3.972, 18.32], [2.648, 7.083, 22.333], [9.643, 3.201, 23.8], [6.32, 4.082, 15.738], [0.855, 2.299, 17.728], [4.481, 2.88, 19.507], [8.859, 9.416, 16.647], [9.65, 8.454, 23.81], [5.771, 7.393, 16.356], [9.44, 5.525, 16.297], [10.495, 9.835, 18.34], [7.897, 5.969, 22.041], [9.646, 1.832, 22.328], [7.105, 6.658, 14.868], [9.648, 7.084, 22.334], [2.649, 5.642, 23.854], [7.884, 10.053, 19.628], [5.034, 1.866, 17.791], [8.05, 0.906, 17.457], [2.66, 2.118, 20.18], [2.648, 3.202, 23.792], [0.892, 3.241, 21.842], [9.648, 0.397, 23.861], [2.647, 1.83, 22.322], [7.896, 3.242, 21.839], [6.11, 1.826, 20.22], [9.647, 5.642, 23.854], [0.898, 5.966, 22.04], [5.501, 4.573, 19.528], [0.897, 8.492, 21.852], [6.935, 2.333, 16.476], [0.897, 9.748, 23.435], [6.148, 7.084, 22.332], [6.146, 3.199, 23.793], [0.946, 3.04, 19.614], [2.763, 0.831, 16.332], [7.425, 3.386, 18.226], [4.398, 5.966, 22.036], [2.647, 8.454, 23.806], [4.021, 7.075, 17.92], [2.172, 3.311, 16.105], [9.622, 1.412, 13.997], [1.762, 5.497, 16.264], [6.869, 8.605, 12.772], [1.042, 0.434, 17.142], [4.586, 0.114, 16.814], [4.592, 6.133, 15.375], [8.135, 5.579, 19.379], [8.434, 9.498, 11.824], [1.477, 8.868, 11.327], [10.158, 8.24, 15.746], [1.45, 3.941, 11.968], [8.11, 4.706, 14.446], [10.154, 0.377, 15.682], [7.991, 0.31, 13.331], [6.246, 6.71, 13.066], [6.494, 5.985, 17.54], [4.69, 9.086, 15.402], [6.636, 3.912, 10.536], [0.884, 7.286, 18.103], [5.369, 9.274, 18.069], [0.412, 6.549, 15.124]]}, "structure_after_r2SCAN": {"cell_angstrom": [10.5, 10.5, 29.0], "elements": "Si O O O O O Si Si Si O O Si O O O O Si O Si O O Si Si O O O Si O O Si O O Si Si O Si O Si O O Si Si Si O O O O O Si O O O O O O O O O Si O O O Si O Si O Si O O O Si O Hf Hf Hf O O O O O O O O O O O O Hf Hf Hf O O Hf Hf Hf O Hf Hf O Hf Hf O O O O O Hf O O O Hf Hf O Hf O O O Hf O Hf O O O O O O O O Hf O O O O O O Hf Hf Hf O Hf O O O O O Lu Sn O O Sn Sn O O Sn O O O Lu O O Sn O O O O O Sn", "tags": "11100010111010010101100000010100011110001100100101010010101101101001010122221122211221111112112221212121112211112111221221111222221221212221112211111111111111111111111", "positions_angstrom": [[0.705, 7.536, 11.86], [5.623, 4.684, 13.242], [4.824, 10.314, 10.057], [1.648, 9.165, 5.517], [3.771, 7.743, 5.139], [7.476, 1.032, 5.78], [0.33, 3.637, 13.007], [8.667, 5.42, 8.193], [6.718, 4.741, 18.51], [1.197, 7.26, 13.369], [7.061, 9.0, 15.587], [5.131, 8.196, 5.926], [0.821, 2.656, 14.255], [7.151, 5.95, 8.073], [3.136, 3.356, 7.082], [6.051, 6.327, 10.645], [9.757, 3.975, 6.171], [8.335, 2.513, 14.957], [4.71, 3.02, 7.054], [4.603, 2.22, 11.083], [1.77, 4.307, 9.271], [0.182, 9.459, 6.133], [2.316, 7.725, 5.836], [6.136, 0.165, 7.802], [9.752, 8.157, 5.796], [8.655, 4.036, 7.36], [6.038, 0.501, 6.243], [2.486, 0.694, 11.252], [9.465, 2.635, 5.366], [1.961, 4.926, 10.752], [4.958, 1.707, 6.116], [1.26, 6.576, 5.416], [10.224, 6.617, 5.981], [4.12, 0.67, 11.28], [9.526, 2.825, 12.49], [5.783, 2.625, 10.052], [5.726, 0.914, 15.233], [5.891, 5.716, 7.084], [1.317, 1.88, 8.384], [0.708, 3.971, 6.888], [6.327, -0.0, 9.408], [4.404, 6.579, 10.918], [0.189, 0.71, 8.543], [9.818, 6.382, 7.552], [8.712, 5.36, 9.82], [0.458, 9.828, 7.709], [9.933, 0.17, 5.417], [6.864, 1.422, 9.983], [9.016, 1.282, 6.134], [0.063, 0.066, 12.584], [6.062, 6.858, 5.91], [0.077, 0.316, 10.096], [9.345, 1.273, 7.754], [4.539, 5.926, 7.976], [3.74, 7.567, 9.824], [2.402, 7.455, 7.446], [1.092, 6.28, 10.895], [9.585, 5.311, 5.243], [1.092, 10.389, 11.332], [3.554, 5.204, 10.897], [4.741, 8.423, 7.497], [4.682, 0.094, 12.664], [4.921, 4.51, 14.698], [5.104, 2.772, 8.599], [7.367, 5.269, 10.746], [5.697, 9.625, 5.42], [1.774, 3.389, 7.953], [3.762, 3.437, 14.814], [5.662, 4.224, 6.485], [4.42, 7.251, 12.375], [3.788, 7.325, 8.252], [7.461, 9.453, 9.965], [4.255, 4.345, 23.184], [7.755, 9.598, 23.202], [6.005, 1.681, 22.087], [7.755, 0.566, 21.809], [2.45, 7.005, 19.889], [2.523, 9.476, 18.902], [6.006, 8.303, 23.571], [4.256, 3.092, 21.599], [7.758, 8.347, 21.616], [9.6, 7.866, 11.712], [10.224, 4.996, 13.675], [6.003, 5.493, 23.616], [6.002, 0.247, 23.623], [0.492, 4.761, 18.83], [9.61, 1.87, 19.89], [2.333, 5.776, 17.979], [4.135, 8.217, 19.299], [7.696, 8.012, 19.545], [9.61, 7.336, 19.95], [4.255, 0.565, 21.802], [0.887, 8.41, 19.444], [9.53, 5.988, 17.986], [4.254, 9.6, 23.198], [0.754, 0.566, 21.802], [0.755, 4.347, 23.189], [7.783, 1.334, 19.184], [4.257, 8.345, 21.615], [5.954, 9.85, 13.945], [7.753, 4.345, 23.187], [7.838, 5.576, 12.268], [2.505, 0.249, 23.62], [8.363, 7.713, 17.659], [5.884, 7.328, 19.962], [2.909, 3.849, 18.096], [2.506, 6.935, 22.096], [9.501, 3.053, 23.562], [6.225, 3.965, 15.558], [0.756, 2.14, 17.539], [4.355, 2.74, 19.294], [8.762, 9.286, 16.459], [9.508, 8.306, 23.572], [5.649, 7.267, 16.229], [9.367, 5.39, 16.11], [10.348, 9.689, 18.138], [7.755, 5.821, 21.804], [9.504, 1.684, 22.091], [7.02, 6.548, 14.795], [9.506, 6.936, 22.097], [2.507, 5.494, 23.617], [7.753, 9.893, 19.373], [4.912, 1.745, 17.564], [7.945, 0.786, 17.244], [2.524, 1.98, 19.95], [2.506, 3.054, 23.554], [0.75, 3.093, 21.605], [9.506, 0.249, 23.623], [2.505, 1.682, 22.085], [7.754, 3.094, 21.602], [5.962, 1.646, 19.989], [9.505, 5.494, 23.617], [0.756, 5.818, 21.803], [5.397, 4.415, 19.367], [0.755, 8.344, 21.615], [6.844, 2.211, 16.267], [0.755, 9.6, 23.198], [6.006, 6.936, 22.095], [6.004, 3.051, 23.556], [0.806, 2.895, 19.412], [2.662, 0.704, 16.143], [7.299, 3.234, 18.04], [4.256, 5.818, 21.798], [2.505, 8.306, 23.569], [3.913, 6.968, 17.723], [2.135, 3.154, 15.958], [9.578, 1.323, 13.861], [1.695, 5.358, 16.07], [6.864, 8.485, 12.665], [0.962, 0.273, 16.976], [4.483, -0.001, 16.601], [4.5, 6.002, 15.218], [8.037, 5.411, 19.186], [8.405, 9.391, 11.727], [1.476, 8.829, 11.245], [10.025, 8.107, 15.507], [1.476, 3.896, 11.908], [8.073, 4.631, 14.359], [10.072, 0.251, 15.529], [7.949, 0.208, 13.203], [6.194, 6.616, 12.998], [6.367, 5.844, 17.393], [4.572, 8.957, 15.225], [6.651, 3.876, 10.491], [0.774, 7.15, 17.869], [5.244, 9.185, 17.894], [0.365, 6.433, 14.961]]}, "run_times": ["melt and quench of 2 cells with the learned potential PET-MAD, 64 runs (167 atoms): 2,305 to 6,877 s each on 4 vCPUs (AMD EPYC, Intel Xeon).", "r²SCAN relaxation, 128 runs (167 atoms): 154 to 1,148 s each on 16 vCPUs (AMD EPYC, Intel Xeon).", "HSE06 single point, 4 runs (167 atoms): 559 to 958 s each on 16 vCPUs (AMD EPYC, Intel Xeon)."]}